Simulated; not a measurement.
{"material": "amorphous Si₅₂Al₂₀Na₁₆B₁₂ oxide", "nominal_atomic_percent": {"Al": 7.69, "B": 4.62, "Na": 6.15, "O": 61.54, "Si": 20.0}, "how_its_cells_were_made": "The learned potential PET-MAD-S 1.6 cooled 6 melts of about 100 atoms (starting temperature 4000 to 4500 K) at 110 to 120 K/ps, with its pressure corrected to DFT's, to 45% of their starting temperature, and then to 300 K in a few ps. VASP, in r²SCAN+rVV10 without spin, then relaxed each glass's atoms and volume at 0 K. Springs kept the hot anions from pairing. So fast a quench leaves more disorder than a real glass has, and the composition may really crystallise or unmix.", "cell": "Number 1 of 6. One cell's values scatter about the glass's.", "atoms_in_the_cell": {"Al": 8, "B": 4, "Na": 6, "O": 61, "Si": 20}, "structure": {"method": "A learned potential's quench, last relaxed in r²SCAN+rVV10 by our DFT code.", "cubic_cell_side_angstrom": 11.146, "positions_angstrom": {"Al": [[5.39, 7.35, 3.09], [0.3, 6.99, 8.9], [7.28, 1.0, 0.45], [0.55, 0.88, 4.21], [3.39, 4.16, 1.69], [8.71, 9.81, 0.43], [0.63, 8.74, 0.32], [3.66, 10.51, 4.88]], "B": [[5.04, 7.5, 0.33], [1.69, 1.88, 1.92], [9.36, 8.82, 2.27], [2.92, 5.91, 4.0]], "Na": [[8.81, 6.03, 4.05], [2.22, 7.69, 6.23], [5.87, 10.22, 2.45], [9.18, 0.27, 8.98], [1.1, 4.19, 5.02], [4.61, 1.76, 0.32]], "O": [[0.19, 1.71, 5.72], [2.7, 4.77, 0.22], [3.83, 7.42, 10.81], [0.35, 10.87, 7.45], [2.73, 3.55, 9.04], [10.93, 3.43, 1.09], [1.21, 0.84, 1.21], [11.01, 10.6, 3.6], [5.13, 8.11, 1.54], [5.11, 3.96, 1.59], [2.56, 1.07, 10.09], [2.55, 5.85, 5.24], [0.84, 2.23, 3.06], [6.97, 1.24, 2.13], [0.82, 8.3, 7.87], [8.14, 7.67, 6.17], [9.44, 9.09, 7.98], [7.77, 9.24, 10.26], [0.23, 7.4, 10.52], [3.54, 7.19, 3.41], [5.79, 8.39, 6.94], [2.04, 0.26, 5.2], [3.42, 9.83, 3.27], [10.18, 9.03, 1.14], [6.23, 8.27, 4.29], [2.27, 1.57, 7.49], [6.33, 5.92, 2.93], [9.38, 2.15, 2.84], [6.17, 6.9, 10.94], [7.17, 3.56, 3.36], [3.64, 9.31, 6.09], [9.87, 8.23, 3.41], [2.85, 2.48, 1.72], [2.18, 6.11, 9.11], [4.93, 6.14, 8.79], [2.8, 4.92, 3.09], [8.84, 0.35, 0.13], [1.34, 8.37, 4.04], [6.81, 0.17, 8.9], [9.16, 3.46, 10.24], [7.64, 4.52, 1.01], [0.05, 1.76, 10.16], [6.01, 10.91, 0.13], [4.53, 10.87, 7.61], [7.52, 7.12, 8.64], [10.5, 4.49, 3.6], [7.7, 1.29, 4.62], [0.43, 4.39, 9.91], [8.12, 9.27, 2.05], [7.26, 10.2, 5.78], [5.16, 0.25, 4.64], [0.71, 10.25, 10.51], [10.0, 6.54, 7.97], [1.88, 8.53, 1.51], [7.0, 4.78, 9.59], [6.82, 2.44, 10.75], [5.28, 9.19, 9.23], [4.67, 1.92, 8.82], [3.36, 8.18, 8.2], [10.7, 9.06, 5.73], [6.31, 1.43, 6.73]], "Si": [[4.5, 9.2, 7.56], [6.41, 10.04, 9.94], [6.42, 6.28, 9.46], [6.83, 8.61, 5.75], [6.56, 0.48, 5.42], [10.92, 9.33, 7.29], [7.79, 2.07, 3.22], [7.63, 3.81, 10.69], [11.04, 9.09, 4.17], [6.49, 4.5, 2.2], [2.04, 4.68, 9.96], [10.68, 3.25, 10.65], [5.61, 0.84, 8.04], [10.56, 3.25, 2.66], [1.22, 0.8, 6.58], [1.11, 0.62, 10.74], [3.64, 7.01, 9.25], [2.56, 8.52, 2.93], [8.76, 7.55, 7.72], [3.05, 2.0, 8.84]]}}, "density": {"method": "The volume that VASP's r²SCAN+rVV10 gave after the learned potential's quench.", "known_error": "It was 4% from the measured density (root mean square) in 45 oxide glasses and dense films.", "g_per_cm3": 2.32}, "thermal_conductivity": {"method": "Calculated by the harmonic theory of Allen and Feldman, in r²SCAN+rVV10 without spin, by our plane-wave PAW DFT code. That relaxed the cell's atoms again at its volume, to 0.003 eV/Å, and found its force constants by perturbation theory, at 500 eV and Γ. They were interpolated to 4×4×4 wavevectors, with the long-ranged forces of the Born charges. A mode's diffusivity sums its couplings to the others by the heat flux, and we gave that sum's delta function a Gaussian's standard deviation of 1.5 meV, which is four spacings of the lower half of the modes. The modes have Bose–Einstein statistics, and the structure is frozen at every temperature. Anharmonicity, the long free paths of sound waves, any electrons' heat and a film's interfaces are left out.", "known_error": "It usually reads low, and it failed its check on films. For about 55 bulk oxide glasses at room temperature, it gave a median 0.8 of the measured value, and 0.65 to 1.1 for eight in ten. About a quarter of those were measured as diffusivities, which we multiplied by our own heat capacities. For 19 oxide and nitride films the median was 0.8 too, but that range was 0.5 to 1.6, and it predicted the changes between one laboratory's films no better than assuming none. In–Zn and In–Ga–Zn oxides read 0.45 to 0.75, and no oxide of Hf or Zr could be checked. Other temperatures are nearly unchecked, and the cold values can be much lower still, as Si₃N₄'s was at 100 K.", "at_300_k_w_per_m_k": 0.79, "along_x_y_and_z_at_300_k_w_per_m_k": [0.821, 0.695, 0.854], "by_temperature_w_per_m_k": {"100 K": 0.4, "150 K": 0.551, "200 K": 0.656, "250 K": 0.733, "300 K": 0.79, "400 K": 0.868, "500 K": 0.916, "600 K": 0.948}}, "dielectric_response": {"method": "Perturbation theory in r²SCAN+rVV10 by our DFT code, on a shifted 2×2×2 mesh, with the ions' part from the harmonic modes at Γ. One soft mode can dominate that part in a cell.", "known_error": "These weren't themselves checked against measurements. In 356 oxide cells both constants were a median 2% above those of a method in VASP, whose static constant erred by about 25% against measured oxides. That one was 1.6 to 1.8 times too high for five of nine films with much La or Zr, and only 0.4 to 0.6 of the four highest measured constants, those of Nb₂O₅, SrTa₂O₆, LaLuO₃ and a bismuth borate.", "electronic_dielectric_constant": 2.22, "static_dielectric_constant": 5.16, "mean_born_charges_e": {"Al": 2.58, "B": 2.02, "Na": 1.1, "O": -1.6, "Si": 3.12}}, "run_times": ["r²SCAN+rVV10 relaxation, perturbation theory with a field and Allen–Feldman sums in our DFT code (99 atoms): 423 s on 16 vCPUs (AMD EPYC)."]}